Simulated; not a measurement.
{"formula": "SiC", "space_group": "P6_3mc", "property": "point defect", "of": {"defect": "interstitial H"}, "method": {"name": "HSE06 supercell at one k-point, with the atoms relaxed from where r²SCAN left them after a search in PBEsol, and corrected for its size, with r²SCAN's changes of energy in a larger supercell of 184 atoms", "program": "VASP 6.6.1, with our DFT code for the band gap and the permittivities, and pydefect 0.10.1 for the correction", "known_error": "Hydrogen's levels were 0.09 eV from measured ones on average in eight semiconductors, though in wide gaps it came out deep where a shallow state is also seen; those tests had no larger supercell and no relaxation in the hybrid."}, "notes": ["Charges from +1 to −1 were calculated, in a supercell of 96 atoms whose images lie 10.1 Å apart. There, at one mean-value k-point, away from Γ, VASP relaxed 18 defect structures with PBEsol, and then, with r²SCAN, the best at each charge that the defect held. A relaxation stops, often at its first step in the second functional, once it is predicted to gain under 4 meV more in the first or 8 meV in the second, and that gain is counted. One that runs out of steps may have up to 50 meV left. The size correction (after Kumagai and Oba) uses a static permittivity of 9.8 to 10.4 by axis.", "Only its likeliest places were calculated, so a lower one may have been missed. Only the nearest neighbours are listed, so longer bonds may be left out.", "The remaining notes are on the crystal's structure and ground state.", "A crystal with this formula and space group has been made, but this one began from another, predicted structure, and needn't have the same arrangement of atoms.", "The gap in r²SCAN is typically 20 to 30% too narrow, by our tests."], "caution": "Some of these results are doubtful; see the notes after them.", "structure": {"cell": {"a": 3.078, "c": 10.076}, "sites": [["Si", "2a", 0, 0, 0], ["Si", "2b", "1/3", "2/3", 0.2501], ["C", "2a", 0, 0, 0.1874], ["C", "2b", "1/3", "2/3", 0.4381]], "relaxed_in": "r²SCAN", "starting_structure": "a calculated one from the Alexandria database"}, "values": {"host_band_gap_eV": 3.14, "stable_charges": [1, -1], "transition_levels": [{"charges": "+1/-1", "above_valence_band_eV": 1.78, "below_conduction_band_eV": 1.36}]}, "ground_state": {"method": "r²SCAN", "program": "our DFT code", "energy_above_hull_meV_per_atom": 0, "magnetic_order": "none"}, "notes_on_the_results": {"notes": ["VASP then relaxed the perfect cell and three of the defect's structures in HSE06, on the same lattice. The perfect cell's atoms hardly moved. The valence-band top is the perfect cell's highest level, moved by r²SCAN's step from its k-point to the true top, and the gap of 3.1 eV is HSE06's by our DFT code.", "With r²SCAN, VASP also relaxed the states that are stable or nearly so in a larger supercell, of 184 atoms whose images lie 13.0 Å apart, and corrected them likewise. That changed their energies by −0.01 eV at +1, +0.01 eV at 0 and −0.01 eV at −1. HSE06 wasn't run in that cell, and its energies at those charges are given the same changes.", "As the Fermi level rises through the gap, the defect's charge goes from +1 to −1. (+1/−1) lies 1.78 eV above the valence-band top and 1.36 eV below the conduction-band bottom. It takes more than one electron at once (negative U), and there the charge 0 lies 0.66 eV higher.", "Counting from the valence-band top, the study from r²SCAN's energies, in the same gap, has (+1/−1) at 1.82 eV.", "At a charge of +1, it has 1 C at 1.12 Å. At a charge of −1, it has 4 Si at 1.79 to 1.83 Å.", "The defect's own relaxation in HSE06 gained 0.00 eV at +1, 0.00 eV at 0 and 0.00 eV at −1.", "From H₂ gas at 1000 K and 1 bar, whatever else that would form, H⁺ costs 1.36 eV with the Fermi level at the valence-band top.", "HSE06 often makes so wide a gap too narrow, by a few tenths of an eV or, in the widest, by over 2 eV, so levels may lie further from one edge or both than is given, and one just inside the true gap may be missed.", "The remaining notes are on the crystal's structure and ground state.", "Another structure of this formula is level with the crystal within the error of its estimate. The estimate rests on a stored DFT result in VASP's r²SCAN, shifted by a fit to the scale of our DFT code's r²SCAN. Only the shift depends on a structure that a learned potential relaxed."]}, "run_times": {"this_property": ["Our DFT code, r²SCAN single point (8 atoms, 192 k-points): 10 s on 4 vCPUs (Intel Xeon).", "Our DFT code, HSE06 single point with band energies (8 atoms, 192 k-points, bands at 2 k-points): 10 s on 16 vCPUs (Intel Xeon).", "Our DFT code, r²SCAN single point with band energies (8 atoms, 300 k-points, bands at 4 k-points): 7 s on 4 vCPUs (Intel Xeon).", "Our DFT code, r²SCAN DFPT Γ-point phonons, permittivity and Born charges with their ground state (8 atoms, 192 k-points, 192-point k-mesh for the density and further k-points of its own for the field's response): 13 s on 16 vCPUs (Intel Xeon).", "pydefect, finite-size charge corrections, 21 runs: 2 to 4 s each on 4 vCPUs (AMD EPYC), summing to 55 s.", "Its runs, timed or not, include those on the perfect crystal, and the semilocal search for the defect's structures."]}}